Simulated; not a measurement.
{"material": "amorphous SiO₂/largely crystalline HfO₂ with an oxide layer of 50% Ba and 50% Ga", "family": "dipole layers between amorphous silica and largely crystalline hafnia", "design": {"dopant": "Ga", "codopant": "Ba", "share": 50}, "added_cations_1e14_per_cm2": {"Ba": 3.63, "Ga": 3.63}, "method": "Learned potentials made this structure. NEP89 quenched the two films, and PET-MAD relaxed them, and then, with every mass set to 25 u, melted the middle of the stack at 5000 K, held it at 3200 K for 4.5 ps, cooled it to 1400 K in 9 ps and then to 100 K, and relaxed it. r²SCAN at 500 eV (PAW, Γ point, dipole correction) then relaxed it for up to 12 steps, towards 0.12 eV/Å. Atoms tagged 0 stayed where the potentials put them, and those tagged 2 moved as one body. The undoped stacks' and crystalline oxides' values were calculated beforehand in the DFT code, with the same PAW files. A threshold shift is the vacuum step of a blank, which is the same stack with a layer of HfO₂, less this stack's.", "check_against_measurements": "This method missed its check: for six elements, differences between mean shifts were 0.32 V off, where 0.25 was allowed and predicting no change gives 0.44. That supports a large change's direction, and not its size. The other quantities are unchecked. No measured shift was compared for Ba. No measured shift was compared for Ga.", "limits": "There is no silicon channel, gate metal or fixed charge, and the layer was put at the interface by hand. The potentials have no explicit long-range electrostatics. PET-MAD's energies favour large dipoles more than r²SCAN's do, so it probably exaggerates differences between layers. The slab's free faces can set its gap. The melt's height is fixed by an assumed volume for each oxide, which the added thickness mostly repeats.", "note": "This is one small glass. Its step scatters from glass to glass by 0.6 to 1.2 V, depending on the layer, so only the mean of many is a prediction. A state's shares are as the DFT code divides it among the atoms, and another division would give other shares.", "zero_of_the_shifts": "The blank only adds HfO₂ to HfO₂, which should shift nothing, yet its vacuum step lies 0.26 ± 0.05 V from that of the stack with no layer, for an unknown cause. So the zero of these shifts is unsure by about that much, and those from the blank were mostly more negative than the measured ones.", "threshold_shift_of_all_cells_V": {"mean": -0.695, "standard_error": 0.082, "cells": 128, "mean_from_the_stack_with_no_layer": -0.43}, "r2SCAN": {"vacuum_step_hafnia_less_silica_eV": -0.537, "slab_gap_eV": 3.886, "highest_filled_state_shares": {"Si": 0.04, "O": 0.94, "Hf": 0.0, "Ba": 0.01, "Ga": 0.0}, "lowest_empty_state_shares": {"Si": 0.15, "O": 0.63, "Hf": 0.04, "Ba": 0.12, "Ga": 0.07}, "threshold_shift_V": -0.991, "largest_force_left_eV_per_angstrom": 0.056, "dopants": {"Ba": {"effective_coordination_number": 4.66, "oxygen_bond_angstrom": 2.657, "share_of_its_oxygens_on_Si": 0.56, "share_of_its_oxygens_on_Hf": 0.61}, "Ga": {"effective_coordination_number": 4.41, "oxygen_bond_angstrom": 1.889, "share_of_its_oxygens_on_Si": 0.39, "share_of_its_oxygens_on_Hf": 0.72}}, "Si_O_Si_bridges": 41, "oxygens_on_one_Si": 14, "O_O_bonds": 0}, "structure_from_the_learned_potentials": {"cell_angstrom": [10.5, 10.5, 29.0], "elements": "Si O O O O O O O O O Si O Si O O Si Si Si O O O O Si O O O O O Si O O Si O O O Si Si O O O O O O O O Si O Si O O Si Si Si O Si Si Si Si O O Si O O Si O O O Si O O Si O O O Hf Hf Hf O O Hf Hf O O O O Hf O O O Hf O O Hf O O O Hf O O Hf Hf Hf O Hf O O O O Hf O Hf O O O Hf Hf O O O O Hf O Hf O Hf O O O O Hf O O O O O O O Hf O O O O Hf Hf O O O Ba O O O Ga Ba Ga O O Ba Ga Ba O Ga O", "tags": "101111111000101100001001001001001111110001001000101111111000110011000111211211111111222211121212121221211221222221112122212122121222112111211222111111111111111111", "positions_angstrom": [[5.984, 4.703, 12.011], [1.604, 3.578, 8.622], [9.174, 1.728, 9.307], [8.989, 3.803, 10.614], [5.113, 5.372, 10.815], [8.419, 9.919, 10.117], [3.689, 9.659, 15.242], [5.801, 3.076, 12.008], [9.343, 0.696, 14.942], [5.848, 6.997, 8.985], [1.526, 3.075, 7.089], [8.261, 9.441, 5.358], [9.78, 2.408, 10.62], [1.726, 1.472, 7.024], [10.342, 5.804, 11.276], [8.765, 1.225, 16.4], [8.939, 3.014, 6.004], [4.393, 4.19, 7.031], [9.164, 0.213, 7.481], [5.529, 4.785, 5.973], [3.002, 9.39, 10.078], [5.599, 0.946, 6.187], [9.341, 0.075, 5.864], [0.509, 10.327, 10.211], [7.541, 5.536, 7.543], [2.897, 3.779, 6.426], [5.461, 5.475, 13.311], [0.413, 10.182, 5.602], [8.28, 0.438, 8.802], [1.594, 7.177, 12.436], [4.138, 5.215, 8.264], [7.196, 8.347, 5.99], [3.408, 3.613, 10.431], [9.92, 9.181, 12.376], [5.066, 0.619, 10.779], [3.838, 9.992, 13.622], [1.476, 9.253, 9.462], [4.426, 6.931, 15.295], [1.435, 9.415, 7.842], [3.192, 10.084, 5.954], [8.231, 4.339, 5.301], [0.877, 2.645, 10.831], [5.116, 2.912, 7.727], [6.744, 0.899, 8.517], [8.476, 6.534, 9.693], [7.1, 5.345, 5.983], [7.702, 2.66, 7.028], [7.386, 6.855, 8.486], [2.856, 1.343, 9.472], [7.171, 6.848, 5.303], [2.182, 2.747, 9.884], [3.822, 5.099, 9.868], [5.526, 1.447, 12.221], [9.471, 1.275, 11.794], [3.945, 0.163, 9.638], [8.821, 5.394, 10.8], [9.706, 10.228, 11.192], [1.708, 10.411, 6.585], [7.702, 8.119, 7.52], [9.097, 1.572, 5.213], [5.262, 5.576, 14.94], [4.476, 4.273, 15.393], [4.488, 10.1, 8.183], [6.295, 1.896, 7.325], [0.847, 7.824, 9.867], [4.969, 9.01, 13.082], [5.653, 8.899, 6.008], [4.717, 10.113, 6.574], [10.487, 3.394, 6.515], [4.358, 1.072, 13.293], [1.226, 6.689, 10.954], [2.522, 5.976, 10.293], [4.602, 5.968, 23.787], [1.115, 6.038, 19.91], [2.814, 3.985, 16.441], [6.041, 9.471, 22.261], [7.983, 4.112, 16.098], [3.5, 2.084, 16.955], [1.024, 0.43, 18.067], [7.473, 0.654, 19.606], [2.558, 7.795, 19.614], [8.735, 2.203, 19.547], [6.251, 2.472, 20.111], [6.786, 3.682, 17.802], [2.161, 5.97, 23.736], [0.791, 2.47, 22.255], [9.853, 9.47, 23.787], [4.926, 0.721, 21.969], [6.813, 5.934, 20.021], [4.961, 2.538, 18.24], [3.75, 8.241, 17.829], [10.175, 7.72, 21.973], [2.758, 7.796, 16.141], [4.928, 7.719, 21.974], [6.772, 5.628, 15.547], [10.177, 4.221, 21.971], [10.261, 9.367, 18.542], [2.161, 2.47, 23.729], [6.468, 8.273, 18.011], [8.707, 4.219, 23.364], [6.044, 2.47, 22.265], [7.579, 4.077, 19.638], [9.853, 5.97, 23.787], [7.559, 7.782, 19.574], [3.634, 6.201, 19.976], [4.927, 4.219, 21.973], [2.202, 0.718, 21.773], [1.629, 3.369, 15.041], [0.792, 5.971, 22.261], [2.161, 9.474, 23.734], [3.454, 4.218, 23.361], [7.412, 2.473, 23.743], [7.455, 4.216, 21.78], [6.26, 9.419, 20.215], [2.694, 4.466, 19.702], [0.186, 5.971, 17.935], [7.454, 0.725, 21.78], [4.038, 4.36, 18.192], [7.454, 7.72, 21.779], [4.602, 9.469, 23.785], [3.455, 0.718, 23.359], [0.938, 2.408, 20.13], [6.041, 5.969, 22.263], [8.77, 9.572, 19.881], [3.456, 7.718, 23.362], [7.411, 9.473, 23.734], [1.328, 4.07, 18.113], [2.204, 4.222, 21.775], [9.591, 2.53, 16.956], [8.706, 7.719, 23.363], [9.855, 2.468, 23.784], [10.175, 0.719, 21.969], [1.208, 7.911, 17.929], [1.147, 8.358, 15.022], [4.602, 2.467, 23.787], [3.539, 2.363, 19.713], [1.002, 9.408, 20.156], [2.237, 0.796, 19.667], [7.412, 5.971, 23.736], [9.38, 4.633, 18.96], [9.256, 7.452, 18.466], [2.204, 7.72, 21.779], [0.792, 9.47, 22.259], [8.707, 0.719, 23.364], [1.92, 5.941, 16.422], [6.947, 0.915, 12.814], [8.688, 0.054, 17.522], [6.192, 8.144, 11.159], [7.504, 5.391, 11.798], [8.523, 3.552, 14.19], [3.539, 9.71, 19.782], [5.058, 9.374, 18.695], [1.569, 0.92, 15.45], [10.291, 2.936, 18.723], [5.83, 0.584, 18.247], [9.53, 5.332, 16.37], [0.331, 5.205, 14.128], [1.048, 8.745, 13.244], [6.3, 8.915, 15.592], [2.316, 10.048, 13.022], [8.127, 1.782, 13.929], [7.355, 1.869, 15.83]]}, "structure_after_r2SCAN": {"cell_angstrom": [10.5, 10.5, 29.0], "elements": "Si O O O O O O O O O Si O Si O O Si Si Si O O O O Si O O O O O Si O O Si O O O Si Si O O O O O O O O Si O Si O O Si Si Si O Si Si Si Si O O Si O O Si O O O Si O O Si O O O Hf Hf Hf O O Hf Hf O O O O Hf O O O Hf O O Hf O O O Hf O O Hf Hf Hf O Hf O O O O Hf O Hf O O O Hf Hf O O O O Hf O Hf O Hf O O O O Hf O O O O O O O Hf O O O O Hf Hf O O O Ba O O O Ga Ba Ga O O Ba Ga Ba O Ga O", "tags": "101111111000101100001001001001001111110001001000101111111000110011000111211211111111222211121212121221211221222221112122212122121222112111211222111111111111111111", "positions_angstrom": [[5.932, 4.694, 12.004], [1.604, 3.578, 8.622], [9.169, 1.731, 9.295], [8.934, 3.767, 10.661], [5.111, 5.326, 10.756], [8.375, 9.899, 10.082], [3.453, 9.671, 15.152], [5.726, 3.074, 12.02], [9.054, 0.732, 14.905], [5.848, 6.997, 8.985], [1.526, 3.075, 7.089], [8.261, 9.441, 5.358], [9.744, 2.38, 10.634], [1.726, 1.472, 7.024], [10.312, 5.769, 11.23], [8.431, 1.267, 16.335], [8.939, 3.014, 6.004], [4.393, 4.19, 7.031], [9.164, 0.213, 7.481], [5.529, 4.785, 5.973], [2.974, 9.357, 10.06], [5.599, 0.946, 6.187], [9.341, 0.075, 5.864], [0.465, 10.263, 10.214], [7.541, 5.536, 7.543], [2.897, 3.779, 6.426], [5.324, 5.519, 13.234], [0.413, 10.182, 5.602], [8.28, 0.438, 8.802], [1.53, 7.184, 12.399], [4.138, 5.215, 8.264], [7.196, 8.347, 5.99], [3.391, 3.566, 10.419], [9.771, 9.11, 12.325], [4.992, 0.635, 10.74], [3.647, 10.026, 13.55], [1.449, 9.215, 9.454], [4.113, 6.955, 15.15], [1.435, 9.415, 7.842], [3.192, 10.084, 5.954], [8.231, 4.339, 5.301], [0.842, 2.629, 10.832], [5.116, 2.912, 7.727], [6.744, 0.899, 8.517], [8.458, 6.505, 9.688], [7.1, 5.345, 5.983], [7.702, 2.66, 7.028], [7.386, 6.855, 8.486], [2.78, 1.306, 9.447], [7.171, 6.848, 5.303], [2.145, 2.718, 9.884], [3.796, 5.056, 9.859], [5.395, 1.443, 12.183], [9.423, 1.231, 11.772], [3.89, 0.146, 9.618], [8.776, 5.365, 10.797], [9.638, 10.192, 11.164], [1.708, 10.411, 6.585], [7.702, 8.119, 7.52], [9.097, 1.572, 5.213], [4.958, 5.599, 14.841], [4.113, 4.311, 15.218], [4.488, 10.1, 8.183], [6.295, 1.896, 7.325], [0.836, 7.766, 9.808], [4.781, 9.047, 13.008], [5.653, 8.899, 6.008], [4.717, 10.113, 6.574], [10.487, 3.394, 6.515], [4.194, 1.097, 13.224], [1.195, 6.655, 10.926], [2.501, 5.926, 10.304], [4.202, 6.003, 23.655], [0.726, 6.069, 19.784], [2.469, 4.009, 16.316], [5.641, 9.506, 22.129], [7.662, 4.156, 16.039], [3.14, 2.11, 16.827], [0.643, 0.453, 17.938], [7.102, 0.685, 19.49], [2.18, 7.812, 19.508], [8.35, 2.249, 19.447], [5.859, 2.519, 19.975], [6.411, 3.718, 17.68], [1.76, 6.005, 23.604], [0.39, 2.505, 22.123], [9.453, 9.505, 23.655], [4.526, 0.756, 21.837], [6.426, 5.973, 19.885], [4.598, 2.564, 18.125], [3.413, 8.227, 17.741], [9.775, 7.755, 21.841], [2.47, 7.807, 16.039], [4.527, 7.754, 21.842], [6.429, 5.675, 15.528], [9.776, 4.256, 21.839], [9.887, 9.388, 18.434], [1.76, 2.505, 23.597], [6.117, 8.315, 17.884], [8.307, 4.253, 23.232], [5.644, 2.505, 22.134], [7.189, 4.119, 19.521], [9.453, 6.004, 23.655], [7.187, 7.815, 19.454], [3.238, 6.21, 19.857], [4.526, 4.254, 21.841], [1.802, 0.752, 21.642], [1.27, 3.377, 14.934], [0.392, 6.006, 22.129], [1.76, 9.508, 23.602], [3.054, 4.252, 23.229], [7.011, 2.508, 23.611], [7.054, 4.25, 21.648], [5.87, 9.448, 20.079], [2.306, 4.47, 19.578], [-0.17, 6.021, 17.812], [7.054, 0.76, 21.648], [3.666, 4.382, 18.068], [7.053, 7.754, 21.647], [4.201, 9.504, 23.653], [3.054, 0.753, 23.227], [0.565, 2.463, 19.997], [5.641, 6.004, 22.131], [8.39, 9.602, 19.773], [3.055, 7.753, 23.23], [7.011, 9.508, 23.602], [0.954, 4.116, 17.98], [1.804, 4.256, 21.643], [9.226, 2.595, 16.873], [8.306, 7.754, 23.231], [9.455, 2.503, 23.652], [9.775, 0.754, 21.837], [0.857, 7.938, 17.806], [0.87, 8.421, 14.944], [4.202, 2.502, 23.656], [3.157, 2.382, 19.582], [0.618, 9.439, 20.028], [1.856, 0.823, 19.541], [7.011, 6.006, 23.604], [8.982, 4.679, 18.806], [8.892, 7.486, 18.357], [1.804, 7.754, 21.647], [0.391, 9.505, 22.127], [8.307, 0.754, 23.232], [1.595, 5.969, 16.28], [6.805, 0.873, 12.755], [8.315, 0.1, 17.447], [6.06, 8.097, 11.176], [7.46, 5.389, 11.8], [8.191, 3.607, 14.127], [3.153, 9.756, 19.63], [4.687, 9.413, 18.557], [1.278, 0.917, 15.343], [9.906, 2.991, 18.625], [5.456, 0.619, 18.122], [9.186, 5.42, 16.232], [0.024, 5.245, 14.049], [0.913, 8.743, 13.167], [6.099, 8.837, 15.47], [2.138, 10.077, 12.914], [7.852, 1.822, 13.906], [7.029, 1.905, 15.745]]}, "run_times": ["melt and quench of 2 cells with the learned potential PET-MAD, 64 runs (162 atoms): 2,363 to 5,085 s each on 4 vCPUs (AMD EPYC, Intel Xeon).", "r²SCAN relaxation, 128 runs (162 atoms): 105 to 721 s each on 16 vCPUs (AMD EPYC, Intel Xeon).", "HSE06 single point, 4 runs (162 atoms): 420 to 1,134 s each on 16 vCPUs (AMD EPYC, Intel Xeon)."]}